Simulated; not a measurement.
{"formula": "Ta2Ru3Ge", "space_group": "P4/mmm", "property": "relaxed structure and formation energy", "method": {"name": "r²SCAN", "program": "dft", "known_error": "On alloys and other crystals with few anions or none in our tests, it missed measured formation enthalpies by 0.05 eV per atom and volumes by 1.5% on average. Its competing phases and elements may have used any of our builds. Put on one zero, their energies agreed within 0.13 meV per atom in nine of ten, but about one magnetic run in fifty ended in another state."}, "notes": ["A learned potential took the relaxation's first steps, and DFT finished it. No distortion of lower symmetry was looked for, except any that an order of spins or orbitals brings, so the crystal may be unstable against one.", "The values with spin–orbit coupling rest on a further run, with no atom moved and the spins started along c. All the others leave it out.", "The hull is built from a list of measured and predicted phases of these elements, in the same method. Most of those were relaxed by a learned potential and then loosely by DFT, which in a few left the potential's cell as it was.", "In our tests the cohesive energies of 22 transition metals missed by 0.4 eV per atom on average, and a compound carries its elements' errors in proportion.", "The states at the Fermi level are averaged over about 0.1 eV.", "A label such as Ru1 counts that element's sites, in the structure's order.", "The formation energy is relative to bcc Ta, hcp Ru and diamond Ge.", "Our list of phases has no other structure of this formula, so none was compared."], "caution": "Some of these results are doubtful; see the notes after them.", "structure": {"cell": {"a": 3.031, "c": 9.783}, "sites": [["Ta", "2g", 0, 0, 0.1728], ["Ru", "1c", 0.5, 0.5, 0], ["Ru", "2h", 0.5, 0.5, 0.3495], ["Ge", "1b", 0, 0, 0.5]], "relaxed_in": "r²SCAN", "before_relaxation": {"source": "a calculated one from the Alexandria database", "space_group": "P4/mmm", "cell": {"a": 3.167, "c": 9.233}, "sites": [["Ta", "2g", 0, 0, 0.1687], ["Ru", "1c", 0.5, 0.5, 0], ["Ru", "2h", 0.5, 0.5, 0.3409], ["Ge", "1b", 0, 0, 0.5]]}}, "values": {"formation_energy_eV_per_atom": -0.334, "energy_above_hull_meV_per_atom": 110, "cohesive_energy_eV_per_atom": 6.78, "band_gap_eV": 0.0, "states_at_fermi_level_per_eV_per_atom": 0.61, "unenhanced_sommerfeld_coefficient_mJ_per_K2_per_mol_of_atoms": 1.44, "density_g_per_cm3": 13.63, "volume_Å3_per_atom": 14.98, "magnetic_order": "antiferromagnetic", "kind_of_order_is_decided_in_this_method": true, "net_moment_μB_per_formula_unit": 0.0, "formation_energy_with_spin_orbit_eV_per_atom": -0.338, "band_gap_with_spin_orbit_eV": 0.0, "states_at_fermi_level_with_spin_orbit_per_eV_per_atom": 0.63, "dimensions_of_bonding": 3, "is_polar": false, "nearest_neighbours_Å": {"Ru–Ge": 2.6, "Ta–Ru": 2.73}, "neighbours": {"Ta": "8 Ru (4 at 2.73 and 4 at 2.75 Å), 5 Ta (4 at 3.03 and 1 at 3.38 Å) and 1 Ge at 3.20 Å", "Ru1": "8 Ta at 2.73 Å and 4 Ru at 3.03 Å", "Ru2": "4 Ge at 2.60 Å, 4 Ta at 2.75 Å and 5 Ru (1 at 2.95 and 4 at 3.03 Å)", "Ge": "8 Ru at 2.60 Å and 4 Ge at 3.03 Å"}, "lowest_mixture_of_other_formulas": [{"formula": "Ta2Ru3Ge2", "space_group": "R3m", "share_of_atoms": 0.583, "formation_energy_eV_per_atom": -0.469, "structure_is_from": "OQMD"}, {"formula": "Ta3Ru5", "space_group": "Pbam", "share_of_atoms": 0.333, "formation_energy_eV_per_atom": -0.401, "structure_is_by_analogy": true}, {"formula": "TaRu", "space_group": "P2/m", "share_of_atoms": 0.083, "formation_energy_eV_per_atom": -0.429, "structure_is_from": "our own calculations"}], "energy_above_that_mixture_meV_per_atom": 110}, "notes_on_the_results": {"notes": ["Only some starts reach its moments, and DFT often gives such a metal moments that the real one lacks, so this one's may not be real."]}, "run_times": {"relaxation_and_ground_state": ["The learned potential PET-MAD, first guess at the structure, which DFT may not use (6 atoms): 10 s on 4 vCPUs (AMD EPYC).", "r²SCAN single point, 17 runs: from 5 s (6 atoms, 400 k-points, light settings) to 37 s (6 atoms, 972 k-points, spin-polarised) on 4 vCPUs (Intel Xeon), summing to 5.0 min.", "r²SCAN single point, 2 runs (spin-polarised): 22 s (24 atoms, 98 k-points, light settings) and 23 s (12 atoms, 512 k-points) on 16 vCPUs (AMD EPYC).", "r²SCAN relaxation, 9 runs: from 7 s (6 atoms, 972 k-points, 5 steps) to 1.9 min (24 atoms, 256 k-points, spin-polarised, 4 steps) on 16 vCPUs, summing to 7.5 min.", "r²SCAN relaxation (6 atoms, 432 k-points, 6 steps): 12 s on 4 vCPUs (Intel Xeon).", "r²SCAN single point with band energies (12 atoms, 512 k-points, bands at 215 k-points, spin-polarised): 46 s on 16 vCPUs (AMD EPYC).", "r²SCAN single point with density of states (12 atoms, 150 k-points, 1,200-point k-mesh for the density of states, spin-polarised): 19 s on 16 vCPUs (AMD EPYC).", "r²SCAN+SOC single point with density of states (12 atoms, 150 k-points, 1,200-point k-mesh for the density of states): 79 s on 16 vCPUs (AMD EPYC).", "Together these used 3.2 vCPU-hours."]}}